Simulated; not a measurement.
{"formula": "Nb2WMo8", "space_group": "C2/m", "property": "electric field gradients and quadrupole couplings", "method": {"name": "r²SCAN", "program": "dft", "known_error": "In our tests on 74 crystals, 83 quadrupole couplings of various elements lay typically 10% from the measured ones, and within 25% four times in five, though small ones can be far off."}, "notes": ["The gradients are for atoms at rest. Vzz is the tensor's principal value of largest size. A coupling is the size of eQVzz/h, for the isotope's tabulated quadrupole moment Q (Stone, IAEA, INDC(NDS)-0833, 2021). A site's number counts its element's sites in the structure's order.", "Spin–orbit coupling is left out, which can move the gradients at and beside W. In our tests it moved some heavy elements' by next to nothing, and Bi's in Bi₂Se₃ by over half.", "We haven't compared a gradient at W with measurement, so the known error doesn't cover it."], "caution": "Some of these results are doubtful; see the notes after them.", "structure": {"cell": {"a": 16.217, "b": 3.174, "c": 7.106, "beta": 105.3}, "sites": [["Nb", "4i", 0.2741, 0, 0.3604], ["W", "2a", 0, 0, 0], ["Mo", "4i", 0.0888, 0, 0.4507], ["Mo", "4i", 0.1801, 0, 0.9104], ["Mo", "4i", 0.3653, 0, 0.8231], ["Mo", "4i", 0.4558, 0, 0.2741]], "relaxed_in": "r²SCAN", "starting_structure": "a calculated one from the Alexandria database"}, "values": {"sites": {"Nb": {"Vzz_1e21_V_per_m2": 1.8, "asymmetry": 0.36, "Vzz_axis": "at 35° to its shortest bond (to Mo)", "isotope": "93Nb", "quadrupole_coupling_size_MHz": 13.9, "highest_NQR_line_MHz": 2.29}, "W": {"Vzz_1e21_V_per_m2": 1.7, "asymmetry": 0.59}, "Mo1": {"Vzz_1e21_V_per_m2": 1.12, "asymmetry": 0.92, "isotope": "95Mo", "quadrupole_coupling_size_MHz": 0.597, "highest_NQR_line_MHz": 0.16}, "Mo2": {"Vzz_1e21_V_per_m2": -1.24, "asymmetry": 0.46, "isotope": "95Mo", "quadrupole_coupling_size_MHz": 0.661, "highest_NQR_line_MHz": 0.191}, "Mo3": {"Vzz_1e21_V_per_m2": -0.94, "asymmetry": 0.86, "isotope": "95Mo", "quadrupole_coupling_size_MHz": 0.502, "highest_NQR_line_MHz": 0.136}, "Mo4": {"Vzz_1e21_V_per_m2": -1.32, "asymmetry": 0.13, "isotope": "95Mo", "quadrupole_coupling_size_MHz": 0.704, "highest_NQR_line_MHz": 0.211}}}, "ground_state": {"method": "r²SCAN", "program": "dft", "energy_above_hull_meV_per_atom": 16, "magnetic_order": "none"}, "notes_on_the_results": {"notes": ["By Löwdin's projections, Nb's d orbitals hold 4.31 electrons, and dxy + dx²−y² − (dxz + dyz)/2 − dz² is −0.04, with z along the axis of Vzz. These counts move charge from anions to cations, so they compare only between sites with like neighbours, and to about 0.03 electron. A positive imbalance makes Vzz more positive, but uneven p orbitals, which aren't counted, often outweigh it.", "At W, Mo1, Mo2, Mo3 and Mo4, a coarser mesh of k-points may change the gradient by up to a quarter, or by 0.04 × 10²¹ V/m² where it is small.", "Where the asymmetry is near 1, Vzz's sign and axis say little."]}, "run_times": {"this_property": ["r²SCAN single point with electric field gradients, 2 runs (11 atoms): 12 s (560 k-points) and 30 s (1,323 k-points) on 16 vCPUs (AMD EPYC).", "r²SCAN single point (11 atoms, 560 k-points): 14 s on 16 vCPUs (AMD EPYC).", "Together these used 15 vCPU-minutes."]}}